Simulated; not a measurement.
{"formula": "MgIn6Sn", "space_group": "P4/mmm", "property": "optical response and colour of a metal", "method": {"name": "r²SCAN", "program": "dft", "known_error": "In our tests on 21 metals, its reflectance near 633 nm missed the measured one by 4 percentage points in the median, but by 19 to 28 in copper, TiN and AuAl₂, and in an earlier test by 38 in VN."}, "notes": ["The spectrum is that of independent particles, without local fields or spin–orbit coupling. The free electrons' damping isn't calculated, but taken as 0.1 eV. The transitions between bands are smeared by 0.1 eV, and their lifetimes, which would smooth peaks and dips, are left out.", "A reflectance is a flat surface's at normal incidence, and the colour is that of its mirror reflection in daylight. They and ε are means over polarisations. The film is free-standing and has that mean ε, and the sunlight is AM1.5G. The sphere is far smaller than the wavelength, and a value for a range is a mean over photon energy.", "The lowest plasmon is taken as the first energy at which ε₁ rises through zero with an ε₂ under 2, or under 5 if that zero is sharp. The strongest peak of energy loss can lie far higher. Over 8 eV ε₁ often grazes zero, so the plasmon can be many eV wide, and another zero could have counted. Its energy hasn't been tested against measurement.", "The remaining notes are on the crystal's structure and ground state.", "r²SCAN puts grey tin, the reference for Sn, about 0.1 eV per atom too far below white tin, the metal (against the real difference in Mehl et al., arXiv:2010.07168). So a metal's formation energy can be about 0.1 eV too high for each Sn atom, as our fit to measured intermetallics also finds, with a wide scatter. That changes its energy above the hull only where elemental Sn is a competing phase."], "structure": {"cell": {"a": 4.608, "c": 9.59}, "sites": [["Mg", "1a", 0, 0, 0], ["In", "1c", 0.5, 0.5, 0], ["In", "1d", 0.5, 0.5, 0.5], ["In", "4i", 0, 0.5, 0.2418], ["Sn", "1b", 0, 0, 0.5]], "relaxed_in": "r²SCAN", "starting_structure": "a calculated one from the Alexandria database"}, "values": {"unscreened_plasma_energy_of_free_electrons_eV": 8.51, "least_unscreened_plasma_energy_over_polarisations_eV": 8.45, "polarisation_of_plasmon_and_onset": "none, as they are those of the mean ε", "lowest_plasmon_eV": 11.44, "interband_onset_eV": null, "reflectance_percent": {"450 nm": 90, "550 nm": 90, "633 nm": 90, "650 nm": 89}, "permittivity_at_633_nm": {"ε1": -44, "ε2": 18}, "interband_ε2": {"0.5 eV": 159, "0.75 eV": 119, "1 eV": 80, "1.25 eV": 52, "1.5 eV": 34, "2 eV": 16, "3 eV": 4.5, "5 eV": 0.91}, "plasmonic_quality_−ε1/ε2_at_633_nm": 2.4, "colour_CIELAB": {"L*": 96, "a*": 0, "b*": 0, "C*": 0}, "sunlight_absorbed_by_an_opaque_piece_percent": 10, "daylight_through_a_10_nm_film_percent": 13, "width_of_hyperbolic_range_eV": 0.0, "absorption_of_a_small_sphere_in_water_um2_per_um3": {"400 to 700 nm": 3.5, "700 to 1350 nm": 0.97}, "mean_interband_ε2_from_800_to_2500_nm": 82}, "ground_state": {"method": "r²SCAN", "program": "dft", "energy_above_hull_meV_per_atom": 63, "magnetic_order": "none"}, "notes_on_the_results": {"notes": ["The free electrons' plasma energy is 8.51 eV (8.5 across c and 8.6 along c). With the transitions between bands, the lowest plasmon lies at 11.44 eV, where the mean ε₁ rises through zero and ε₂, with the free electrons' part, is 0.08.", "The mean ε₂ of the transitions between bands is already over 1 at 0.3 eV, the lowest energy that is looked at, so no onset is given. A clear window, in which it stays under 1 just above the plasmon, is looked for only where the plasmon lies under 5 eV.", "At 633 nm, depending on the polarisation, it reflects 89% across c and 91% along c, a contrast of 2 points.", "The absorption of a small sphere of it in water has no strong, clear peak between 0.5 and 5 eV, but rises to 67 μm² per μm³ by 5 eV. The sphere's plasmon needs ε₁ near −3.5 and a small ε₂."]}, "run_times": {"this_property": ["r²SCAN single point with independent-particle optics (8 atoms, 294 k-points, 147-point k-mesh for the optics, 112 bands, k·p interpolation between the k-points): 70 s on 4 vCPUs (AMD EPYC)."]}}